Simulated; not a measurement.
{"formula": "TiAs2O7", "space_group": "C2/c", "property": "point defect", "of": {"defect": "Al on Ti's site"}, "method": {"name": "HSE06 supercell at one k-point, with the atoms held where r²SCAN left them after a search in PBEsol, and corrected for its size", "program": "VASP 6.6.1, with our DFT code for the band gap and the permittivities, and pydefect 0.10.1 for the correction", "known_error": "Only two deep acceptors' levels were checked, which were 0.06 and 0.13 eV deeper than measured; it binds localised holes less deeply than our study in r²SCAN, by up to 2 eV in the widest gaps."}, "notes": ["Charges from +1 to −1 were calculated, in a supercell of 80 atoms whose images lie 10.3 Å apart. There, at one mean-value k-point, away from Γ, VASP relaxed nine defect structures with PBEsol, and then, with r²SCAN, the best at each charge that the defect held. A relaxation stops, often at its first step in the second functional, once it is predicted to gain under 4 meV more in the first or 8 meV in the second, and that gain is counted. One that runs out of steps may have up to 50 meV left. The size correction (after Kumagai and Oba) uses a static permittivity of 14 to 21 by axis.", "Only the nearest neighbours are listed, so longer bonds may be left out.", "In such a compound of Ti, HSE06's gap may be too wide as well as too narrow, and the levels' depths err with it.", "The remaining notes are on the crystal's structure and ground state.", "In a wide-gap oxide of Ti, V, Nb, Ta, Mo or W, the gap in r²SCAN is typically 0 to 15% below the measured edge of absorption, by our tests."], "caution": "Some of these results are doubtful; see the notes after them.", "values": {"host_band_gap_eV": 4.58, "stable_charges": [0, -1], "further_charges_may_be_stable": true, "transition_levels": [{"charges": "0/-1", "above_valence_band_eV": 0.8, "below_conduction_band_eV": 3.78}]}, "structure": {"cell": {"a": 6.903, "b": 7.973, "c": 9.459, "beta": 103.96}, "sites": [["Ti", "4a", 0, 0, 0], ["As", "8f", 0.1945, 0.3664, 0.1988], ["O", "4e", 0, 0.4716, 0.25], ["O", "8f", 0.1059, 0.1817, 0.13], ["O", "8f", 0.1296, 0.1607, 0.6466], ["O", "8f", 0.2408, 0.0086, 0.9228]], "relaxed_in": "r²SCAN", "starting_structure": "a measured one from the Crystallography Open Database"}, "ground_state": {"method": "r²SCAN", "program": "our DFT code", "energy_above_hull_meV_per_atom": 0, "magnetic_order": "none"}, "notes_on_the_results": {"notes": ["VASP then ran HSE06 on three of the defect's structures and on the perfect cell, with the atoms held. Those are the states that were stable in r²SCAN or might become so, and the hybrid hasn't tested any other charge. The valence-band top is the perfect cell's highest level, moved by r²SCAN's step from its k-point to the true top, and the gap of 4.6 eV is HSE06's by our DFT code.", "As the Fermi level rises through the gap, the defect's charge goes from 0 to −1. (0/−1) lies 0.80 eV above the valence-band top and 3.78 eV below the conduction-band bottom. No positive state was found to be stable in the gap (but no starting structure put a second hole into the first one's distortion).", "Counting from the valence-band top, the study from r²SCAN's energies, in the same gap, has (0/−1) at 1.23 eV. That study's energy at a charge of 0 isn't plain r²SCAN's, whose self-interaction tends to spread a carrier. The trapped hole's energy is taken from its orbital, as calculated in the same structure without that carrier.", "At a charge of −1, it has 6 O at 1.89 to 1.92 Å, where Ti had 6 O at 1.93 to 1.97 Å. At a charge of 0, with one unpaired electron and 75% of the atoms' spin on one O, it has 6 O at 1.85 to 2.10 Å, where Ti had 6 O at 1.93 to 1.97 Å.", "With self-interaction taken out, the study in r²SCAN traps a hole 1.23 eV from the valence-band top, at a charge of 0. Methods can differ by half an eV or more on such a carrier, even on one structure.", "Another form of this crystal is 5 meV per atom lower, so this one may be unstable to a distortion that this supercell can't hold."]}, "run_times": {"this_property": ["Our DFT code, r²SCAN single point (20 atoms, 45 k-points): 10 s on 4 vCPUs (AMD EPYC).", "Our DFT code, HSE06 single point with band energies (20 atoms, 30 k-points, bands at 3 k-points): 74 s on 16 vCPUs (AMD EPYC).", "Our DFT code, r²SCAN single point with band energies (20 atoms, 75 k-points, bands at 4 k-points): 29 s on 4 vCPUs (AMD EPYC).", "Our DFT code, r²SCAN DFPT Γ-point phonons, permittivity and Born charges with their ground state (20 atoms, 45 k-points, further k-points of its own for the field's response): 58 s on 16 vCPUs (AMD EPYC).", "pydefect, finite-size charge corrections, 17 runs: 2 to 5 s each on 4 vCPUs (AMD EPYC), summing to 49 s.", "Its runs, timed or not, include those on the perfect crystal, and the semilocal search for the defect's structures."]}}